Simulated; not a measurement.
{"formula": "Pb3Ga3Ge2SbO14", "space_group": "P321", "property": "spin–orbit splittings at the band edges", "method": {"name": "r²SCAN with spin–orbit coupling", "program": "dft", "known_error": "In our tests on 11 semiconductors with no atom heavier than tellurium, r²SCAN's split-off energies were typically 5% under the measured ones (in Carrier and Wei, arXiv:cond-mat/0403409), while its gaps are usually too narrow, and its spin splittings have had only one test against measurement (Sakano et al., arXiv:1205.3005)."}, "notes": ["The bands, and so the gap, were made self-consistent with spin–orbit coupling, with no atom moved.", "Coordinates of k are in the reciprocal axes of the conventional cell.", "The remaining notes are on the crystal's structure and ground state.", "The gap in r²SCAN is typically 20 to 30% too narrow, by our tests.", "With spin–orbit coupling a gap in r²SCAN is usually too narrow, so it needn't be nearer the real one than the gap without."], "structure": {"cell": {"a": 8.465, "c": 5.126}, "sites": [["Pb", "3e", 0.4207, 0, 0], ["Ga", "3f", 0.7523, 0, 0.5], ["Ge", "2d", "1/3", "2/3", 0.4758], ["Sb", "1a", 0, 0, 0], ["O", "2d", "1/3", "2/3", 0.8114], ["O", "6g", 0.0903, 0.2164, 0.7692], ["O", "6g", 0.1655, 0.7041, 0.3308]], "relaxed_in": "r²SCAN", "starting_structure": "a calculated one from the Materials Cloud three-dimensional crystals database, as copied in the data set Massive Atomic Diversity"}, "values": {"r²SCAN_gap_without_the_coupling_eV": 3.09, "r²SCAN_gap_with_the_coupling_eV": 2.86, "valence_top_at": "near k = (0, 0, 0.21)", "conduction_bottom_at": "A", "valence_spin_splitting_meV": 13, "conduction_spin_splitting_meV": 0, "conduction_spin_splitting_coefficient_α_eV_Å": "under 0.05"}, "ground_state": {"method": "r²SCAN", "program": "dft", "energy_above_hull_meV_per_atom": 0, "magnetic_order": "none"}, "notes_on_the_results": {"notes": ["Without the coupling, neither edge is a threefold level that lies clear of the other bands, so no split-off energy is given.", "Spins at the valence edge: the band's two branches lie 13 meV apart, with their spins along [0 0 1]. The edge is a valley away from the k-points at which time reversal makes them meet, so it has no linear coefficient.", "Spins at the conduction edge: the band's two branches lie within 1 meV of each other. Near A they have no splitting that is linear in k, or one with a coefficient under 0.05 eV Å. The fit gives about 0.029, which is too small to be resolved here."]}, "run_times": {"this_property": ["r²SCAN+SOC single point with band energies (23 atoms, 36 k-points, with a search for the band edges over many further k-points): 79 s on 16 vCPUs (AMD EPYC)."]}}